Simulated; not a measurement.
{"formula": "La5YSn3", "space_group": "P6_3/mcm", "property": "a calculation that gave no result", "of": {"calculation": "magnetocrystalline anisotropy", "settings": {"functional": "r2SCAN", "self-consistent": false}}, "method": {"name": "magnetocrystalline anisotropy, for the crystal as relaxed in r²SCAN", "program": "dft"}, "notes": ["The remaining notes are on the crystal's structure and ground state.", "r²SCAN can give a metal moments that are too large, or that the real one lacks, and can choose the wrong order."], "structure": {"cell": {"a": 9.818, "c": 6.886}, "sites": [["La", "4d", "1/3", "2/3", 0], ["La", "6g", 0.3369, 0, 0.25], ["Y", "2b", 0, 0, 0], ["Sn", "6g", 0.6751, 0, 0.25]], "relaxed_in": "r²SCAN", "starting_structure": "a calculated one from the Alexandria database"}, "ground_state": {"method": "r²SCAN", "program": "dft", "energy_above_hull_meV_per_atom": 59, "magnetic_order": "ferromagnetic"}, "notes_on_the_results": {"notes": ["The anisotropy is not settled, since the spins' response to spin–orbit coupling could not be solved."]}, "run_times": {"this_calculation": ["r²SCAN single point with force-theorem magnetic anisotropy, stopped by an error (18 atoms, 96 k-points, spin-polarised): 2.2 min on 16 vCPUs (Intel Xeon)."]}}